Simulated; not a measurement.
{"formula": "WAlGe", "space_group": "P3_212", "property": "electric field gradients and quadrupole couplings", "method": {"name": "r²SCAN", "program": "dft", "known_error": "In our tests on 74 crystals, 83 quadrupole couplings of various elements lay typically 10% from the measured ones, and within 25% four times in five, though small ones can be far off."}, "notes": ["The gradients are for atoms at rest. Vzz is the tensor's principal value of largest size. A coupling is the size of eQVzz/h, for the isotope's tabulated quadrupole moment Q (Stone, IAEA, INDC(NDS)-0833, 2021).", "Spin–orbit coupling is left out, which can move the gradients at and beside W. In our tests it moved some heavy elements' by next to nothing, and Bi's in Bi₂Se₃ by over half.", "We haven't compared a gradient at W with measurement, so the known error doesn't cover it."], "caution": "Some of these results are doubtful; see the notes after them.", "values": {"sites": {"W": {"Vzz_1e21_V_per_m2": -12.9, "asymmetry": 0.04}, "Al": {"Vzz_1e21_V_per_m2": -2.48, "asymmetry": 0.31, "Vzz_axis": "at 70° to its shortest bond (to Ge)", "isotope": "27Al", "quadrupole_coupling_size_MHz": 8.78, "highest_NQR_line_MHz": 2.59}, "Ge": {"Vzz_1e21_V_per_m2": -5.65, "asymmetry": 0.05, "isotope": "73Ge", "quadrupole_coupling_size_MHz": 26.8, "highest_NQR_line_MHz": 4.46}}}, "structure": {"cell": {"a": 4.817, "c": 6.675}, "sites": [["W", "3a", 0.163, 0.837, "2/3"], ["Al", "3a", 0.5006, 0.4994, "2/3"], ["Ge", "3a", 0.827, 0.173, "2/3"]], "relaxed_in": "r²SCAN", "starting_structure": "a calculated one, made by putting other elements into a structure from the Materials Project or the Crystallography Open Database and relaxing it with the learned potential PET-OMat"}, "ground_state": {"method": "r²SCAN", "program": "dft", "energy_above_hull_meV_per_atom": 20, "magnetic_order": "none"}, "notes_on_the_results": {"notes": ["By Löwdin's projections, Al's p orbital along the axis of Vzz holds 0.82 electrons, and the two across it 0.68 each on average. These counts move charge from anions to cations, so they compare only between sites with like neighbours, and to about 0.03 electron. In our tests an imbalance of under 0.2 electron followed the gradient poorly.", "At W and Ge, a coarser mesh of k-points may change the gradient by up to a quarter, or by 0.04 × 10²¹ V/m² where it is small."]}, "run_times": {"this_property": ["r²SCAN single point with electric field gradients, 2 runs (9 atoms): 20 s (1,690 k-points) and 34 s (3,072 k-points) on 16 vCPUs (Intel Xeon).", "r²SCAN single point (9 atoms, 648 k-points): 34 s on 4 vCPUs (Intel Xeon).", "Together these used 17 vCPU-minutes."]}}